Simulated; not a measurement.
{"formula": "Y2CuZnAs2O2", "space_group": "P-4m2", "property": "lattice thermal conductivity", "of": {"temperature_K": 600}, "method": {"name": "the phonons' Boltzmann equation with three-phonon, four-phonon and isotope scattering but none by electrons, and wave-like tunnelling between branches, on forces from r²SCAN", "program": "The DFT code, phono3py 4.13 and FourPhonon 1.3, with our own scripts for the force constants", "known_error": "In our test on six metals, against the lattice's part in published calculations that have the electrons' scattering, three came within 15% and three were about 2 to 4 times too high, and four carbides and nitrides that we checked for their high values were 4 to 9 times too high."}, "notes": ["The crystal is taken as perfectly ordered, and any mixing of its elements on one kind of site, as in a solid solution, would usually lower the conductivity, and greatly if their masses differ widely.", "The conductivity is a mean over directions, for the perfect lattice as it is at 0 K, whether or not that survives to this temperature.", "The force constants were fitted to the forces in 140 randomly displaced supercells, without the long-range forces of Born charges, which need a gap.", "In r²SCAN the crystal has no gap, or one of under 0.1 eV. Heat that electrons carry, which is most of a good metal's, is left out, and so is their scattering of phonons. In our test, InAs, InSb and black phosphorus, whose calculated gaps are under 0.1 eV, came within 13% of their measured conductivities. Cu, TiC and θ-TaN came within 15% of the lattice's part in published calculations that have that scattering, but W was 4 times as high. Al was about 2 to 3.5 times as high as published even without it. TiN, HfN, TaC and NbC, which were checked for their high values, were 4 to 9 times as high as published lattice parts.", "The strongest bonds set the cubic forces' share, which says little of a loosely held atom.", "The carriers' medians are weighted by the heat that each mode carries, and that of the free path needn't be the product of the other two. These medians follow whichever modes still carry the heat, so more scattering can raise them.", "The carriers' speed along a direction is only its part that way, and the figures that name no direction are of the mean.", "Branches are counted from the lowest at each wavevector.", "The phonons' mesh has 1,575 wavevectors, and a listed mode's share of the heat is that of all its equivalent wavevectors together. The modes nearest Γ also stand for the longer waves that the mesh misses, so their shares, and those of the lowest frequencies, depend on the mesh. The four-phonon rates are sampled at random, so the lifetime and share of a mode that is scattered mostly that way can be far off.", "Tunnelling between branches is in the conductivity, and is left out of the shares of the heat and of the medians.", "The heat capacity and the diffusivity too are the vibrations' alone.", "The supercells' electrons are smeared by 0.2 eV, which weakens any anomaly that comes from the Fermi surface.", "Wavevectors q are in the reciprocal axes of the conventional cell."], "caution": "Some of these results are doubtful; see the notes after them.", "structure": {"cell": {"a": 3.86, "c": 9.029}, "sites": [["Y", "2g", 0, 0.5, 0.3766], ["Cu", "1a", 0, 0, 0], ["Zn", "1b", 0.5, 0.5, 0], ["As", "2g", 0, 0.5, 0.8238], ["O", "1c", 0.5, 0.5, 0.5], ["O", "1d", 0, 0, 0.5]], "relaxed_in": "r²SCAN", "starting_structure": "a calculated one from the Open Quantum Materials Database"}, "values": {"conductivity_W_per_m_K": 2.1, "conductivity_by_axis_W_per_m_K": {"a": 2.9, "b": 2.9, "c": 0.7}, "isotopically_pure_conductivity_W_per_m_K": 2.1, "conductivity_in_100_nm_grains_W_per_m_K": 1.9, "conductivity_by_axis_within_one_100_nm_grain_W_per_m_K": {"a": 2.6, "b": 2.6, "c": 0.47}, "frequency_below_which_heat_is_carried_in_100_nm_grains_cm-1": {"50%": 120, "90%": 477}, "percent_of_heat_by_the_lowest_three_branches_in_100_nm_grains": 32, "lattice_thermal_diffusivity_mm2_per_s": 0.9, "isochoric_heat_capacity_MJ_per_m3_K": 2.38, "heat_carriers": {"median_free_path_nm": 2.9, "median_speed_km_per_s": 2.6, "median_lifetime_ps": 1.4, "percent_of_heat_capacity_that_carries_half_the_heat": 5.7}, "heat_carriers_along_the_best_direction": {"median_speed_km_per_s": 2.2, "median_lifetime_ps": 1.1, "percent_of_heat_capacity_that_carries_half_the_heat": 4.1}, "heat_carriers_along_the_worst_direction": {"median_speed_km_per_s": 1.7, "median_lifetime_ps": 14, "percent_of_heat_capacity_that_carries_half_the_heat": 0.04}, "frequency_below_which_heat_is_carried_cm-1": {"50%": 92, "90%": 463}, "percent_of_heat_by_frequency_cm-1": {"0 to 100": 53, "100 to 200": 11, "200 to 300": 2, "300 to 400": 8, "400 to 500": 19, "500 to 600": 6}, "percent_of_heat_by_branch": {"1": 10, "2": 13, "3": 17, "4": 5, "5": 6, "6": 4, "7 to 24": 45}, "modes_that_carry_the_most_heat": [{"branch": 3, "at": "q = (1/15, 0, 0)", "equivalent_wavevectors": 4, "frequency_cm-1": 30, "speed_km_per_s": 4.8, "lifetime_ps": 26, "percent_of_heat": 4.7}, {"branch": 3, "at": "q = (0, 0, 1/7)", "equivalent_wavevectors": 2, "frequency_cm-1": 22, "speed_km_per_s": 4.0, "lifetime_ps": 55, "percent_of_heat": 3.0}, {"branch": 2, "at": "q = (1/15, 1/15, 0)", "equivalent_wavevectors": 4, "frequency_cm-1": 22, "speed_km_per_s": 2.7, "lifetime_ps": 52, "percent_of_heat": 2.4}, {"branch": 1, "at": "q = (1/15, 0, 1/7)", "equivalent_wavevectors": 8, "frequency_cm-1": 18, "speed_km_per_s": 2.2, "lifetime_ps": 39, "percent_of_heat": 2.3}, {"branch": 3, "at": "q = (1/15, 0, 1/7)", "equivalent_wavevectors": 8, "frequency_cm-1": 36, "speed_km_per_s": 4.4, "lifetime_ps": 8.8, "percent_of_heat": 2.1}, {"branch": 2, "at": "q = (1/15, 1/15, 1/7)", "equivalent_wavevectors": 8, "frequency_cm-1": 25, "speed_km_per_s": 2.5, "lifetime_ps": 17, "percent_of_heat": 1.2}, {"branch": 2, "at": "q = (1/15, 0, 1/7)", "equivalent_wavevectors": 8, "frequency_cm-1": 21, "speed_km_per_s": 2.6, "lifetime_ps": 14, "percent_of_heat": 1.2}, {"branch": 2, "at": "q = (1/15, 0, 0)", "equivalent_wavevectors": 4, "frequency_cm-1": 17, "speed_km_per_s": 2.8, "lifetime_ps": 18, "percent_of_heat": 1.1}], "heat_capacity_weighted_anharmonic_linewidth_percent_of_frequency": 7.3, "cubic_forces_at_classical_thermal_displacements_percent_of_harmonic": 25, "four_phonon_percent_of_heat_carrying_phonons_scattering": 17, "tunnelling_percent_of_conductivity": 8}, "ground_state": {"method": "r²SCAN", "program": "dft", "energy_above_hull_meV_per_atom": 13, "magnetic_order": "none"}, "notes_on_the_results": {"notes": ["The conductivity would be 23% higher without four-phonon scattering, and 4% lower in the relaxation-time approximation.", "Our own correction for the longest sound waves, which phono3py's mesh samples poorly, gives 7% of the conductivity.", "The grains' walls are taken to scatter every phonon. The conductivity in grains includes 0.17 W/(m K) of tunnelling, which was calculated again with the walls' scattering added to the modes' widths. The values by axis within one grain include tunnelling.", "Tunnelling isn't calculated again for the mean values without four-phonon scattering and with one isotope of each element, but is held at 0.17 W/(m K).", "By the fitted force constants, the lowest optical mode at Γ is 58 cm⁻¹, moving the atoms mostly perpendicular to c, with 49% of its kinetic energy on Y, 17% on Cu, 14% on As and 13% on Zn; and the lowest mode of the waves that double the cell, at Z, is 39 cm⁻¹, moving the atoms mostly perpendicular to c, with 81% of its kinetic energy on Y and 13% on O. Under 40 cm⁻¹ the fit can be off by tens of cm⁻¹, and can hide a weak instability. A mode can be low because its atoms are heavy, so these shares needn't show which atom is held most loosely.", "At 600 K its phonons are strongly damped. Heat then also shifts their frequencies, which is left out, and can change the value by a third or more.", "A separate calculation of its harmonic spectrum, by frozen waves, found no imaginary mode at its own wavevectors."]}, "run_times": {"this_property": ["Drawing of randomly displaced supercells: 2 s on 4 vCPUs (AMD EPYC).", "r²SCAN single point, 144 runs: from 10 s (24 atoms, 45 k-points) to 56 s (40 atoms, 4×4×4 k-mesh) on 16 vCPUs, summing to 52 min.", "phono3py and FourPhonon, phonon Boltzmann transport with three-phonon scattering and randomly sampled four-phonon processes, after a fit of force constants to given forces (8 atoms, 1,575 three-phonon q-points): 4.8 min on 16 vCPUs (AMD EPYC).", "Together these used 15 vCPU-hours."]}}